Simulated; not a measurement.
{"formula": "Sc8MgNi2", "space_group": "C2/m", "property": "altermagnetism and spin splitting", "method": {"name": "r²SCAN", "program": "dft", "known_error": "Its classing of a given order agreed with a second analysis for all 137 antiferromagnets in our tests, so it is as sure as the calculated order and structure."}, "notes": ["The remaining notes are on the crystal's structure and ground state.", "r²SCAN can give a metal moments that are too large, or that the real one lacks, and can choose the wrong order."], "values": {"is_altermagnet": false, "largest_spin_moment_within_a_sphere_μB": 0.43}, "structure": {"cell": {"a": 16.446, "b": 3.302, "c": 9.096, "beta": 102.35}, "sites": [["Sc", "4i", 0.1572, 0, 0.5162], ["Sc", "4i", 0.1728, 0, 0.8988], ["Sc", "4i", 0.3473, 0, 0.7946], ["Sc", "4i", 0.4776, 0, 0.3191], ["Mg", "2a", 0, 0, 0], ["Ni", "4i", 0.2736, 0, 0.2752]], "relaxed_in": "r²SCAN", "starting_structure": "a calculated one from the Alexandria database"}, "ground_state": {"method": "r²SCAN", "program": "dft", "energy_above_hull_meV_per_atom": 38, "magnetic_order": "antiferromagnetic"}, "notes_on_the_results": {"notes": ["In the calculated order, spins are parallel out to 5.70 Å, and opposed in all of the Sc2–Sc4 pairs at 5.73 Å and in none at 5.80 Å. An element's sites are numbered as they come in the structure. The real crystal's pattern can be another.", "It isn't an altermagnet, since a translation takes one spin's atoms to the other's, which makes the two spins' bands the same at every k-point. None of the orders that were searched is one."]}}